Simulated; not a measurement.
{"formula": "HfZr2Ni4Bi2Sb2", "space_group": "I-42m", "property": "orbital make-up of the electronic states", "method": {"name": "r²SCAN, with Löwdin's projections of the states", "program": "our DFT code", "known_error": "In our tests on 61 crystals, our DFT code and VASP agreed within 0.05 eV on a centre and 1 point on a share nine times in ten, but another choice of orbitals often changes a share by 10 to 60% of itself, and typically moves a centre by 0.1 eV, or by 0.3 for an early metal's d and 0.7 for a metal's p."}, "notes": ["Our DFT code projects the states on free atoms' orbitals, made orthogonal by Löwdin's method, and our own script averages over energy, so counts and shares are approximate.", "A shell's centre is the mean energy of the middle 80% of its filled states, over all its element's atoms, and its marks are the means around their 10% and 90% points. Its count includes its share of the bonds, so a formally empty shell has one too.", "The shares of the highest filled and the lowest empty state are means over any states that are degenerate with them. Those within 0.3 eV can differ, since a flatter band nearby can outweigh that state.", "The rest of the states lies in shells that aren't named, such as most elements' outer s, or in no orbital, as between the atoms. Most metals' empty p shells aren't projected on, so their neighbours' counts and shares take in part of that weight.", "These states are calculated without spin–orbit coupling, which would split Bi 6p, Hf 5d and Sb 5p."], "caution": "The crystal's structure or ground state is in some doubt; see the notes after the results.", "structure": {"cell": {"a": 6.143, "c": 12.02}, "sites": [["Hf", "2a", 0, 0, 0], ["Zr", "4d", 0, 0.5, 0.25], ["Ni", "8i", 0.2359, 0.2359, 0.125], ["Bi", "4e", 0, 0, 0.2683], ["Sb", "4c", 0, 0.5, 0]], "relaxed_in": "r²SCAN", "starting_structure": "a calculated one from the Open Quantum Materials Database"}, "values": {"filled_shells": {"Hf 5d": {"electrons_per_atom": 3.1, "centre_eV": -2.29, "lower_mark_eV": -6.2, "upper_mark_eV": -0.4}, "Zr 4d": {"electrons_per_atom": 3.2, "centre_eV": -2.24, "lower_mark_eV": -5.8, "upper_mark_eV": -0.4}, "Ni 3d": {"electrons_per_atom": 8.9, "centre_eV": -1.87, "lower_mark_eV": -3.1, "upper_mark_eV": -0.9}, "Bi 6s": {"electrons_per_atom": 1.6, "centre_eV": -11.39, "lower_mark_eV": -11.9, "upper_mark_eV": -8.1}, "Bi 6p": {"electrons_per_atom": 3.6, "centre_eV": -3.15, "lower_mark_eV": -5.0, "upper_mark_eV": -0.7}, "Sb 5s": {"electrons_per_atom": 1.6, "centre_eV": -9.66, "lower_mark_eV": -10.0, "upper_mark_eV": -6.7}, "Sb 5p": {"electrons_per_atom": 3.8, "centre_eV": -2.9, "lower_mark_eV": -5.0, "upper_mark_eV": -0.7}}, "shares_within_0.3_eV_of_the_valence_band_top_percent": {"Ni 3d": 28, "Zr 4d": 27, "Sb 5p": 14, "Hf 5d": 14, "Bi 6p": 10, "the rest": 6}, "shares_within_0.3_eV_of_the_conduction_band_bottom_percent": {"Ni 3d": 36, "Zr 4d": 34, "Bi 6p": 10, "Hf 5d": 7, "Sb 5p": 7, "Sb 5s": 1, "the rest": 5}, "shares_of_the_highest_filled_state_percent": {"Zr 4d": 51, "Ni 3d": 27, "Sb 5p": 10, "Hf 5d": 8, "the rest": 5}, "shares_of_the_lowest_empty_state_percent": {"Ni 3d": 42, "Zr 4d": 33, "Bi 6p": 12, "Hf 5d": 5, "Sb 5p": 3, "Sb 5s": 1, "the rest": 4}}, "ground_state": {"method": "r²SCAN", "program": "our DFT code", "energy_above_hull_meV_per_atom": 14, "magnetic_order": "none"}, "notes_on_the_results": {"notes": ["Energies are from the valence-band top, and states are counted down to −12 eV, or −17 for Hf 5d, Zr 4d, Bi 6s, Bi 6p, Sb 5s and Sb 5p. A shell may have gaps between its marks, so its centre is a mean and needn't be a level. Weight in a distant band can pull a mark far out, and the centre too.", "The remaining notes are on the crystal's structure and ground state.", "Without spin–orbit coupling, a narrow gap in r²SCAN of a compound of Sb, Te, Hg or Tl can be too wide as well as too narrow."]}, "run_times": {"this_property": ["Our DFT code, r²SCAN single point with density of states (11 atoms, 6×6×6 k-mesh, 10×10×10 k-mesh for the density of states): 36 s on 16 vCPUs (AMD EPYC)."]}}